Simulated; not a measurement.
{"formula": "Li2O", "space_group": "Fm-3m", "property": "thermal expansion", "method": {"name": "the quasi-harmonic approximation to first order (Grüneisen's relation), by finite displacements in r²SCAN", "program": "The DFT code for the forces and stresses, with our own scripts for the phonons and their sums", "known_error": "In our test of r²SCAN on 31 insulators without moments, mostly simple and all bonded in three dimensions, the mean coefficient near 300 K was typically 9% from the measured one, and nine in ten were within 20%."}, "notes": ["The phonons are frozen waves at 5 special wavevectors, in supercells of up to 12 atoms, with the crystal pulled and pushed by up to 0.8%.", "The modes and the stiffness are kept as at 0 K, so above 300 K a real crystal's coefficient usually rises further than these do.", "The full quasi-harmonic approximation, which lets the crystal soften as it swells, tends to overshoot in insulators. Here the full approximation takes each frequency as a straight line in the strain. In our test on seven cubic crystals, a fifth to a third of its rise over the first-order value came from that simplification.", "In our test, a finer set of wavevectors typically moved the Grüneisen parameter of a group of modes by under 0.1, but by up to 0.4, and its mean frequency by up to 6%.", "The listed modes are at the volume of 0 K, and their Grüneisen parameters are for pressure from all sides. A single mode's is less sure than a group's, above all at a low frequency.", "Left out are defects, melting and other changes of phase, and any anharmonicity beyond the modes' shift with strain.", "A mean coefficient is over the directions, and at one temperature unless a range is named. The bulk moduli are Reuss's bound. Those at 0 and 300 K are the static lattice's at those temperatures' volumes, so they have only the softening that comes from swelling. The modes are grouped by frequency, and their Grüneisen parameters are weighted by heat capacity. Those, the thermal pressures and any compliances are at the volume of 0 K with zero-point motion, and the mean coefficient is the thermal pressure over three times the modulus there.", "Wavevectors q are in the reciprocal axes of the conventional cell.", "The remaining notes are on the crystal's structure and ground state.", "The gap in r²SCAN is typically 20 to 30% too narrow, by our tests."], "structure": {"cell": {"a": 4.573}, "sites": [["Li", "8c", 0.25, 0.25, 0.25], ["O", "4a", 0, 0, 0]], "relaxed_in": "r²SCAN", "starting_structure": "a measured one from the Crystallography Open Database"}, "values": {"mean_linear_expansion_at_300_K_1e-6_per_K": 21, "mean_linear_expansion_by_temperature_1e-6_per_K": {"100 K": 4.7, "200 K": 15.3, "300 K": 21, "400 K": 24, "500 K": 26, "700 K": 27, "1000 K": null, "1300 K": null}, "mean_linear_expansion_from_300_to_1000_K_1e-6_per_K": null, "fully_quasi_harmonic_expansion_at_300_K_1e-6_per_K": 23, "mean_gruneisen_parameter_at_300_K": 1.43, "mean_frequency_by_third_of_the_modes_cm-1": {"lowest": 281, "middle": 422, "highest": 594}, "gruneisen_parameter_by_third_of_the_modes": {"lowest": 1.6, "middle": 1.5, "highest": 1.0}, "part_of_mean_expansion_by_third_of_the_modes_1e-6_per_K": {"lowest": 9.6, "middle": 7.7, "highest": 3.8}, "thermal_pressure_at_300_K_MPa_per_K": 5.1, "zero_point_swelling_percent_of_volume": 2.48, "volume_at_300_K_Å3_per_atom": 8.24, "density_at_300_K_g_per_cm3": 2.01, "static_bulk_modulus_GPa": 87, "bulk_modulus_at_0_K_GPa": 80, "bulk_modulus_at_300_K_GPa": 78, "heat_capacity_at_constant_pressure_at_300_K_J_per_K_mol_atoms": 18.0, "specific_heat_at_300_K_J_per_g_K": 1.81, "calculated_wavevectors": [{"at": "q = (1/4, 1/4, 1/4)", "percent_of_zone": 12.5, "modes_as_cm-1_and_gruneisen_parameter": [[188, 0.58], [188, 0.58], [262, 1.79], [441, 1.86], [441, 1.86], [510, 1.16], [510, 1.16], [533, 1.0], [676, 0.9]]}, {"at": "q = (1/2, 0, 0)", "percent_of_zone": 12.5, "modes_as_cm-1_and_gruneisen_parameter": [[180, 1.81], [180, 1.81], [332, 0.92], [411, 1.41], [412, 1.84], [412, 1.84], [560, 1.05], [560, 1.05], [722, 0.88]]}, {"at": "q = (3/4, 1/4, 1/4)", "percent_of_zone": 37.5, "modes_as_cm-1_and_gruneisen_parameter": [[285, 1.42], [306, 1.95], [323, 1.58], [383, 1.69], [386, 1.77], [454, 1.2], [549, 1.15], [579, 0.88], [677, 0.85]]}, {"at": "q = (1/2, 1/2, 0)", "percent_of_zone": 25.0, "modes_as_cm-1_and_gruneisen_parameter": [[230, 2.16], [293, 0.8], [375, 1.62], [410, 1.93], [420, 1.4], [456, 0.97], [491, 1.57], [597, 0.84], [646, 0.9]]}, {"at": "W", "percent_of_zone": 12.5, "modes_as_cm-1_and_gruneisen_parameter": [[249, 2.82], [259, 2.59], [373, 1.56], [419, 1.62], [419, 1.62], [464, 0.9], [464, 0.9], [642, 0.91], [662, 0.85]]}]}, "measured": ["The measured bulk modulus is 82 GPa, at 300 K, from the elastic constants (quoted by Gupta et al., arXiv:1112.6100, 2011).", "The measured heat capacity is 18.03 J/(K·mol of atoms), at 298 K (quoted by the CRC Handbook of Chemistry and Physics, 2000).", "The measured mean linear thermal expansion is 33.6 × 10⁻⁶/K, a mean coefficient, from 300 to 1,280 K (quoted by Kobayashi et al., arXiv:2412.11518, 2024).", "Measured: bulk modulus 89 GPa (room temperature or extrapolated to static limit).", "Measured: bulk modulus 75 GPa (antifluorite (alpha), powder XRD under pressure).", "Measured: bulk modulus 82 GPa (300 K, from elastic constants by inelastic neutron scattering).", "Measured: density 2010 kg/m³ (298 K, theoretical density).", "Measured: density 2013 kg/m³ (298 K).", "Measured: density 2.01 g/cm³ (288 to 293 K).", "Measured: heat capacity 54.1 J/(mol K) (298 K).", "Measured: heat capacity 53.5 J/(mol K), or 17.8 J/(K·mol of atoms) (298 K).", "Measured: linear thermal expansion coefficient 33.6 10⁻⁶/K (300 to 1280 K, mean linear coefficient).", "Measured: linear thermal expansion coefficient 33.6 10⁻⁶/K (298 to 1273 K).", "Measured: volume 8.22 Å³/atom (diffraction).", "Measured: volume 8.18 Å³/atom (diffraction)."], "ground_state": {"method": "r²SCAN", "program": "dft", "energy_above_hull_meV_per_atom": 0, "magnetic_order": "none"}, "notes_on_the_results": {"notes": ["The wavevectors were chosen by the learned potentials PET-OMAD and PET-MAD, which give 23.1 and 16.4 × 10⁻⁶/K for the mean coefficient, on structures that the potentials relaxed and DFT didn't. In our tests such a set typically missed a denser one's mean coefficient by 1%, and one time in ten by 4%.", "By 1000 K its mean length has changed by over 1.7%, beyond which this first-order theory isn't trusted. At face value, and if the crystal stays solid, its mean coefficients in 10⁻⁶/K are 28.1 at 1000 K, 28.4 at 1300 K and an average of 26.3 from 300 to 1000 K, none of which is counted as a result.", "No mode at these wavevectors has a negative Grüneisen parameter.", "In DFT the crystal has no imaginary mode at the wavevectors that were calculated for these numbers, near the volume that zero-point motion gives it. It is stable throughout the zone in the learned potentials PET-OMAD, PET-MAD and PET-OMat, on structures that the potentials relaxed and DFT didn't.", "A separate calculation of its harmonic spectrum, by frozen waves, found no imaginary mode at its own wavevectors."]}, "run_times": {"this_property": ["The learned potential PET-OMAD, relaxation, and quasi-harmonic phonons in supercells (3-atom unit cell): 33 s on 4 vCPUs (AMD EPYC).", "The learned potential PET-MAD, relaxation, and quasi-harmonic phonons in supercells (3-atom unit cell): 50 s on 4 vCPUs (AMD EPYC).", "The learned potential PET-OMat, relaxation, and quasi-harmonic phonons in supercells (3-atom unit cell): 33 s on 4 vCPUs (AMD EPYC).", "r²SCAN single point, 24 runs: from 3 s (3 atoms, 10×10×10 k-mesh) to 9 s (12 atoms, 112 k-points) on 4 vCPUs (AMD EPYC), summing to 2.6 min.", "Together these used 18 vCPU-minutes."]}}